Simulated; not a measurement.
{"formula": "VO2F", "space_group": "P1", "property": "refractive index and optical absorption", "method": {"name": "r²SCAN by independent particles, moved to HSE06's gap, without excitons, local fields, phonons or spin–orbit coupling", "program": "dft", "known_error": "In our tests on 54 crystals with direct gaps over 1.2 eV, it missed the refractive index measured below the gap by 3% on average, while Abbe numbers were about a quarter too high, and absorption near the edge was often only half the measured."}, "notes": ["The onsets share the error of HSE06's gap. In our tests on 25 oxides of early transition metals to which it gave 2 to 4 eV, HSE06 missed the measured gap, mostly an edge of absorption, by 0.4 eV on average, and was usually too wide.", "The remaining notes are on the crystal's structure and ground state.", "The gap in r²SCAN is typically 20 to 30% too narrow, by our tests."], "values": {"refractive_index_at_long_wavelengths": 2.15, "electronic_permittivity": 4.62, "refractive_index_at_589_nm": 2.25, "refractive_index_at_589_nm_by_polarisation": {"at 48° from b": 1.94, "at 34° from c": 2.26, "at 9° from a": 2.51}, "birefringence_at_long_wavelengths": 0.499, "birefringence_at_589_nm": 0.567, "abbe_number": 16, "onset_of_direct_absorption_at_1_per_μm_eV": 3.51, "onset_above_band_gap_eV": 0.43, "onset_of_direct_absorption_at_10_per_μm_eV": 4.07, "direct_absorption_at_589_nm_per_μm": 0, "efficiency_of_an_ideal_solar_cell_0.5_μm_thick_by_direct_absorption_percent": 1.7}, "structure": {"cell": {"a": 5.029, "b": 5.269, "c": 12.708, "alpha": 92.5, "beta": 88.25, "gamma": 119.33}, "sites": [["V", "1a", 0, 0, 0], ["V", "1a", 0.0458, 0.0121, 0.4985], ["V", "1a", 0.3524, 0.6684, 0.1659], ["V", "1a", 0.4066, 0.7288, 0.6725], ["V", "1a", 0.6704, 0.3415, 0.3348], ["V", "1a", 0.6945, 0.3294, 0.834], ["O", "1a", 0.0771, 0.5718, 0.2539], ["O", "1a", 0.1576, 0.9059, 0.088], ["O", "1a", 0.2176, 0.8434, 0.5336], ["O", "1a", 0.3037, 0.1867, 0.3712], ["O", "1a", 0.4319, 0.2441, 0.924], ["O", "1a", 0.4629, 0.0436, 0.7319], ["O", "1a", 0.5263, 0.5895, 0.7561], ["O", "1a", 0.5437, 0.5158, 0.2025], ["O", "1a", 0.6397, 0.8465, 0.0363], ["O", "1a", 0.7486, 0.8978, 0.5847], ["O", "1a", 0.8211, 0.2458, 0.4228], ["O", "1a", 0.9029, 0.1921, 0.8717], ["F", "1a", 0.1054, 0.3781, 0.0631], ["F", "1a", 0.2878, 0.3705, 0.5626], ["F", "1a", 0.6168, 0.0483, 0.2291], ["F", "1a", 0.7801, 0.7201, 0.3939], ["F", "1a", 0.9668, 0.7223, 0.8925], ["F", "1a", 0.9911, 0.5138, 0.6994]], "relaxed_in": "r²SCAN", "starting_structure": "a calculated one from the Materials Project"}, "ground_state": {"method": "r²SCAN", "program": "dft", "energy_above_hull_meV_per_atom": 36, "magnetic_order": "none"}, "notes_on_the_results": {"notes": ["Every transition is moved up by 1.19 eV, which makes the least direct gap 3.11 eV, as in HSE06. The band gap in HSE06 is 3.08 eV, and without phonons nothing is absorbed between the two.", "The transition across r²SCAN's least direct gap, at Γ, is forbidden or nearly so: its Kane energy 2|p|²/m is under 0.01 eV. The first transition at that point whose mean Kane energy is 1 eV or more lies 2.18 eV higher.", "Direct absorption that is under 1 per μm, but can still matter in a thick piece, begins at the least direct gap of 3.11 eV.", "Some polarisation reaches 1 per μm at 3.47 eV, and at 3.67 eV all of them do, a spread of 0.20 eV. The first polarisation lies at 15° from a and the last at 40° from b, 83° apart.", "Up to 10 eV, the mean ε₂, smoothed by 0.1 eV, has a peak of 8.5 at 5.4 eV.", "Sunlight (AM1.5G) offers 1.5 mA/cm² above the band gap of 3.08 eV, of which a film 500 nm thick on a mirror, with no reflection at its front, absorbs 0.7. With only the radiative loss of a perfect absorber with that gap, a film's efficiency would be 1.7%.", "The remaining notes are on the crystal's structure and ground state.", "Another structure of this formula, one from the Materials Project in space group Cc, lies 32 meV per atom below the crystal."]}, "run_times": {"this_property": ["HSE06 single point with band energies (24 atoms, 50 k-points, bands at 9 k-points): 2.6 min on 16 vCPUs (Intel Xeon).", "r²SCAN single point with independent-particle optics (24 atoms, 60 k-points, 192 bands, k·p interpolation between the k-points): 33 s on 16 vCPUs (AMD EPYC).", "r²SCAN single point with independent-particle optics (24 atoms, 60 k-points, 1 k-point for the optics, 64 empty bands): 46 s on 16 vCPUs (Intel Xeon).", "Together these used 63 vCPU-minutes."]}}